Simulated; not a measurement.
{"formula": "CoPt3", "space_group": "Pm-3m", "property": "relaxed structure and ground state", "method": {"name": "r²SCAN+D3", "program": "dft", "in_general": "The crystal is relaxed with density functional theory in a plane-wave PAW code, using r²SCAN+D3, with spin. That is r²SCAN, a meta-GGA functional, with the D3(BJ) correction for dispersion forces. DFT starts from a learned potential's guess (PET-MAD or PET-OMat) where that lies near the starting structure, and from the starting structure too where the guess goes far. A few collinear magnetic orders are tried wherever a moment survives, and the relaxation keeps the starting symmetry unless such an order lowers it. All this is at 0 K, for perfectly ordered crystals, without zero-point energy, spin–orbit coupling or a Hubbard U. D3 adds an attraction between pairs of atoms, whose strength goes by their elements and their numbers of neighbours. It is used with Becke–Johnson damping and without its three-body term. D4 has one, but its pair terms differ too, since they depend on charges and have other fitted numbers. In the binding between layers, chains or molecules, that difference outweighed the triples in about half of 38 crystals that we compared. For some elements the pairs' strength can change abruptly with the number of neighbours, which put steps of up to 75 meV per atom in the energies of their measured crystals as we scaled the cells. Such steps turned up with Cr, Mn, Fe, Co, Ni, Ge, Mo, Tc, Ru, Pd, In, Sn, W, Re, Tl and Pb, though seldom with some of them.", "caveats": ["In our tests, without D3, r²SCAN made most magnetic metals' net moments too large, a few by over half. A weak moment can be several times too large, and even a large one may not be real.", "r²SCAN puts the magnetic metals Cr, Fe and Co too low in energy beside many of their compounds, so one that has been made can seem unstable, most of all where that element is among its competing phases. In our tests, the formation energies of CoSb, Co₂P, Zr₂Co, HfCo₂, FeGe, FeSi and Cr₃Si lay about 0.1 to 0.2 eV per atom above measured ones, but those of Pt's alloys with Cr or Fe (CrPt₃, FePt, FePt₃ and Fe₃Pt) lay about as far below."]}, "notes": ["r²SCAN puts the magnetic metals Cr, Fe and Co too low in energy beside many of their compounds, so one that has been made can seem unstable, most of all where that element is among its competing phases. In our tests, the formation energies of CoSb, Co₂P, Zr₂Co, HfCo₂, FeGe, FeSi and Cr₃Si lay about 0.1 to 0.2 eV per atom above measured ones, but those of Pt's alloys with Cr or Fe (CrPt₃, FePt, FePt₃ and Fe₃Pt) lay about as far below.", "In our tests, without D3, r²SCAN made most magnetic metals' net moments too large, a few by over half. A weak moment can be several times too large, and even a large one may not be real.", "The dispersion term of r²SCAN+D3 can change abruptly with an atom's number of neighbours. As we scaled measured crystals' cells, this put steps of up to 15 meV per atom in the energies of some with Co. We didn't check this crystal or its elements' references for such a step. One could make its cell and energy wrong."], "values": {"volume_Å3_per_atom": 14.29, "density_g_per_cm3": 18.71, "formation_energy_eV_per_atom": -0.127, "band_gap_eV": 0.0, "magnetic_order": "ferromagnetic", "net_spin_moment_μB_per_formula_unit": 3.06, "largest_atomic_spin_moment_μB": 2.28}, "structure": {"cell": {"a": 3.852}, "sites": [["Co", "1a", 0, 0, 0], ["Pt", "3c", 0, 0.5, 0.5]], "relaxed_in": "r²SCAN+D3", "starting_structure": "a measured one from the Crystallography Open Database", "before_relaxation": {"space_group": "Pm-3m", "cell": {"a": 3.831}, "sites": [["Co", "1a", 0, 0, 0], ["Pt", "3c", 0, 0.5, 0.5]]}}, "measured": ["Measured at an unlisted temperature: a = 3.831 Å (Geisler and Martin, Journal of Applied Physics 23, 375, 1952; COD 1524398). The relaxed volume is 1.6% larger."], "notes_on_the_results": {"notes": ["Relaxed CoPt₃: space group Pm-3m, 4 atoms in the primitive cell, 14.29 Å³ per atom, 18.71 g/cm³", "Neighbours: Co has 12 Pt at 2.72 Å [cuboctahedron]. Pt has 4 Co at 2.72 Å and 8 Pt at 2.72 Å [cuboctahedron]. The shortest Co–Co distance is 3.85 Å.", "Formation energy: −0.127 eV per atom, from ferromagnetic fcc Co (space group Fm-3m; r²SCAN+D3 puts this form 24 meV per atom lower than hcp Co) and fcc Pt (space group Fm-3m).", "Magnetism: ferromagnetic, with a net moment of 3.06 μB per formula unit (μ₀M = 0.624 T). The moments within atomic spheres, whose radii are about 0.4 of each atom's shortest bond and so grow with it, are Co 2.28, Pt 0.30 μB.", "This is the lowest state found from six collinear starts. On the structure relaxed from parallel spins, rougher runs with fewer k-points give the states these energies in meV per Co, by the share of Co–Co pairs that are opposed: parallel, 0; 1/6 at 3.85 Å, +29; 1/3 at 3.85 Å, +32; all at 3.85 Å, +40. With the full k-points, and relaxed only where that promised a gain, the best other state of short period lies 47 meV per Co higher. An order that turns over less often, as with two layers up and two down, or unevenly, as with one spin in four, lies closer to parallel spins, at +29 meV per Co in the rougher runs, but isn't counted as the best other state. The list leaves out further states, from +41 up.", "Band gap (r²SCAN+D3): none, so it is a metal. The density of states at the Fermi level, averaged over about 0.1 eV, is 0.79 per eV per atom. Its spin polarisation is 9%, in favour of the minority spin."]}, "run_times": {"this_calculation": ["r²SCAN+D3 single point, 10 runs: from 4 s (4 atoms, 9×9×9 k-mesh, light settings) to 34 s (8 atoms, 810 k-points, spin-polarised) on 4 vCPUs (Intel Xeon), summing to 1.8 min.", "r²SCAN+D3 single point (16 atoms, 256 k-points, spin-polarised, light settings): 17 s on 16 vCPUs (Intel Xeon).", "r²SCAN+D3 relaxation (4 atoms, 686 k-points, spin-polarised, 5 steps): 13 s on 4 vCPUs (Intel Xeon).", "r²SCAN+D3 relaxation (4 atoms, 3,456 k-points, spin-polarised, 5 steps): 7 s on 16 vCPUs (AMD EPYC).", "r²SCAN+D3 single point (8 atoms, 810 k-points, spin-polarised): 48 s on 16 vCPUs (Intel Xeon).", "r²SCAN+D3 single point with band energies (4 atoms, 3,456 k-points, bands at 140 k-points, spin-polarised): 20 s on 4 vCPUs (Intel Xeon).", "s-dftd3, D3 dispersion energies at several volumes (4 atoms): 2 s on 4 vCPUs (AMD EPYC).", "Together these used 29 vCPU-minutes."]}}